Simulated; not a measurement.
{"material": "amorphous Zr₀.₆Si₀.₄O₂ on InGaAs₂", "family": "amorphous insulators on silicon, germanium and other cubic channels", "design": {"channel": "InGaAs2", "host": "Zr", "guest": "Si", "share": 0.4, "nitrogen": 0}, "what": "one cell of amorphous Zr₀.₆Si₀.₄O₂", "formula": "Zr21O70Si14", "method": "Quenched from the melt with the learned potential PET-MAD, which also gave the vibrations, and relaxed with its cell in r²SCAN (our DFT code). The gap with vibrations is from one snapshot, so its difference from the gap at rest is noisy. A gap is at Γ. It passes over one filled level for every 20 anions, and up to as many empty ones that are spread over fewer than ten atoms. The optical permittivity is from r²SCAN in VASP.", "check_against_measurements": {"summary": "This method failed its check, against internal photoemission from one group on 12 channels and photoemission from seven groups on silicon. Between channels, a change in the insulator's conduction edge over the channel's valence edge was 0.68 eV off (root mean square), where 0.5 was allowed and predicting no change gives 0.70. A change of insulator was 0.69 eV off for electrons, against 0.64, and 0.87 for holes, against 0.92. Without silica, both were about twice as far off as predicting no change. Against internal photoemission, the conduction edges of insulators other than silica lay 0.5 eV too low on silicon, on average, and 0.5 eV too high on germanium. Barriers for holes were 0.7 eV too high on average, and Al₂O₃'s and HfO₂'s on silicon 0.9 to 2.3 eV too high. Nine of the alloy channels weren't compared, SiGe among them. The channel's gap, which the barrier for electrons subtracts, is unchecked, as are the density, the permittivity and the bonds.", "properties": {}}, "caveats": ["By our own rule, a cell is partly crystallised if its cations' strongest Bragg peak is over half a perfect crystal's. Glassy ones have 0.15 to 0.4 of it, and some lie between.", "The hybrid's gaps of these glasses can miss those of real films by about 2 eV either way. Silica's is 9.9 eV against a measured 8.9 (Afanas'ev and Stesmans, 2000)."], "quench_ps": 13.8, "partly_crystallised": false, "density_g_cm3": 3.831, "optical_permittivity_zz": 3.272, "gap_ev": {"r2scan": 4.555, "hse06": 5.686, "dielectric_dependent_pbe0": 7.008, "dielectric_dependent_pbe0_with_vibrations": 6.639}, "cations": {"Si": {"anions_around": 4.0, "median_bond_angstrom": 1.623}, "Zr": {"anions_around": 6.048, "median_bond_angstrom": 2.119}}, "largest_force_left_ev_angstrom": 0.045, "structure_from_learned_potential": {"lattice_angstrom": [[11.578, 0.0, 0.0], [0.0, 11.578, 0.0], [0.0, 0.0, 11.578]], "sites_fractional": [["O", 0.4097, 0.704, 0.164], ["Si", 0.3472, 0.6363, 0.2685], ["Zr", 0.9092, 0.8832, 0.8332], ["O", 0.888, 0.3782, 0.0048], ["Si", 0.6577, 0.8897, 0.4687], ["O", 0.8416, 0.5925, 0.9462], ["O", 0.8945, 0.6611, 0.3862], ["Si", 0.6091, 0.1861, 0.2971], ["O", 0.4394, 0.339, 0.8896], ["O", 0.6279, 0.5372, 0.6158], ["Zr", 0.3674, 0.8012, 0.5152], ["O", 0.251, 0.441, 0.826], ["O", 0.8087, 0.9681, 0.7253], ["Zr", 0.7675, 0.6131, 0.5231], ["O", 0.4498, 0.9965, 0.8863], ["O", 0.446, 0.6909, 0.6208], ["O", 0.6491, 0.8906, 0.3258], ["O", 0.0179, 0.6936, 0.1343], ["O", 0.797, 0.2159, 0.6036], ["Zr", 0.2189, 0.0115, 0.1066], ["O", 0.2969, 0.2807, 0.3773], ["O", 0.8795, 0.1671, 0.1069], ["Zr", 0.5891, 0.1331, 0.5686], ["O", 0.0529, 0.4549, 0.7129], ["O", 0.3868, 0.0212, 0.1395], ["O", 0.36, 0.7958, 0.8934], ["O", 0.1878, 0.7981, 0.5161], ["Zr", 0.1479, 0.9571, 0.4134], ["O", 0.7155, 0.7775, 0.5221], ["O", 0.7446, 0.1908, 0.3306], ["O", 0.0558, 0.5314, 0.9093], ["Zr", 0.4327, 0.382, 0.3807], ["Zr", 0.0268, 0.2798, 0.0749], ["Zr", 0.7391, 0.871, 0.1533], ["O", 0.4291, 0.4819, 0.5209], ["O", 0.1293, 0.1425, 0.0307], ["O", 0.7628, 0.7098, 0.1979], ["O", 0.5989, 0.2457, 0.7433], ["Zr", 0.4828, 0.9612, 0.2923], ["O", 0.4548, 0.504, 0.7461], ["Zr", 0.1369, 0.2249, 0.3861], ["O", 0.7239, 0.0177, 0.0203], ["O", 0.7951, 0.7244, 0.7882], ["O", 0.4294, 0.11, 0.6157], ["O", 0.8598, 0.9661, 0.2308], ["O", 0.5328, 0.1097, 0.3947], ["Zr", 0.1011, 0.1123, 0.8396], ["Si", 0.2999, 0.0711, 0.6474], ["O", 0.5174, 0.9014, 0.4917], ["O", 0.3275, 0.9242, 0.3716], ["Zr", 0.9647, 0.5422, 0.0758], ["Si", 0.7552, 0.7018, 0.9225], ["O", 0.24, 0.1477, 0.7459], ["O", 0.0265, 0.245, 0.2524], ["Zr", 0.4579, 0.706, 0.0013], ["Zr", 0.9558, 0.3357, 0.6213], ["O", 0.807, 0.2024, 0.8965], ["Si", 0.3355, 0.9251, 0.8475], ["O", 0.5851, 0.2965, 0.5174], ["O", 0.8103, 0.8157, 0.9868], ["Zr", 0.539, 0.0371, 0.028], ["Zr", 0.0165, 0.745, 0.4888], ["O", 0.6216, 0.687, 0.9498], ["O", 0.5506, 0.3081, 0.277], ["O", 0.0809, 0.2985, 0.8873], ["Zr", 0.9452, 0.6089, 0.7851], ["Si", 0.384, 0.4623, 0.8579], ["O", 0.8367, 0.3949, 0.7726], ["O", 0.0305, 0.9813, 0.7413], ["Si", 0.5671, 0.2864, 0.8766], ["O", 0.5635, 0.8774, 0.1155], ["O", 0.9767, 0.9009, 0.5228], ["Zr", 0.8926, 0.1218, 0.2848], ["Si", 0.1151, 0.4258, 0.8379], ["O", 0.3169, 0.9368, 0.7033], ["Si", 0.8021, 0.3441, 0.9001], ["Si", 0.4842, 0.5579, 0.622], ["Si", 0.1188, 0.7521, 0.207], ["O", 0.1659, 0.0596, 0.272], ["O", 0.8265, 0.4419, 0.5545], ["O", 0.3792, 0.5017, 0.2737], ["O", 0.1802, 0.8501, 0.1297], ["Si", 0.805, 0.609, 0.2842], ["O", 0.0612, 0.3319, 0.4897], ["O", 0.9999, 0.1849, 0.6951], ["Zr", 0.693, 0.3632, 0.6379], ["O", 0.9317, 0.6474, 0.6075], ["O", 0.5743, 0.1909, 0.9737], ["O", 0.7149, 0.0093, 0.5188], ["O", 0.2228, 0.9811, 0.9142], ["Si", 0.8315, 0.1015, 0.9915], ["O", 0.6666, 0.3834, 0.9078], ["O", 0.3986, 0.5544, 0.96], ["O", 0.8647, 0.5083, 0.2122], ["O", 0.9402, 0.0275, 0.9401], ["O", 0.088, 0.4286, 0.1136], ["O", 0.3895, 0.6963, 0.3881], ["O", 0.0004, 0.0963, 0.4295], ["Zr", 0.9064, 0.0504, 0.6166], ["O", 0.7028, 0.5677, 0.3711], ["O", 0.5872, 0.09, 0.1974], ["O", 0.2079, 0.6547, 0.2548], ["O", 0.0696, 0.8175, 0.3233], ["O", 0.0216, 0.751, 0.8139], ["O", 0.2162, 0.0704, 0.5323]]}, "structure_after_r2scan": {"lattice_angstrom": [[10.527, 0.011, -0.132], [0.011, 12.382, -0.028], [-0.132, -0.028, 11.404]], "sites_fractional": [["O", 0.4289, 0.6983, 0.1701], ["Si", 0.3651, 0.6417, 0.2815], ["Zr", 0.9243, 0.8894, 0.8353], ["O", 0.8938, 0.3682, 0.0001], ["Si", 0.6778, 0.8786, 0.4666], ["O", 0.8463, 0.6014, 0.9313], ["O", 0.9035, 0.6315, 0.3768], ["Si", 0.5976, 0.1796, 0.2788], ["O", 0.4542, 0.3911, 0.9487], ["O", 0.6275, 0.6338, 0.6278], ["Zr", 0.3713, 0.7964, 0.5267], ["O", 0.2709, 0.4494, 0.7961], ["O", 0.8095, 0.9647, 0.7269], ["Zr", 0.7676, 0.5994, 0.5207], ["O", 0.4742, 0.9628, 0.8621], ["O", 0.3775, 0.6727, 0.6435], ["O", 0.6342, 0.8876, 0.3246], ["O", 0.0143, 0.6758, 0.1307], ["O", 0.7867, 0.1927, 0.6041], ["Zr", 0.1766, 0.9952, 0.0849], ["O", 0.3009, 0.3088, 0.4115], ["O", 0.8886, 0.163, 0.1117], ["Zr", 0.6237, 0.1318, 0.5283], ["O", 0.0278, 0.447, 0.7194], ["O", 0.3618, 0.0115, 0.1242], ["O", 0.3292, 0.8004, 0.8797], ["O", 0.1788, 0.8033, 0.506], ["Zr", 0.1403, 0.9583, 0.4114], ["O", 0.7804, 0.7821, 0.4868], ["O", 0.7389, 0.178, 0.3416], ["O", 0.0785, 0.5358, 0.9071], ["Zr", 0.4539, 0.3912, 0.3873], ["Zr", 0.0462, 0.2828, 0.0833], ["Zr", 0.7379, 0.859, 0.1539], ["O", 0.4813, 0.4808, 0.5517], ["O", 0.1418, 0.1519, 0.0234], ["O", 0.7487, 0.711, 0.2073], ["O", 0.5355, 0.2806, 0.769], ["Zr", 0.4693, 0.9639, 0.2682], ["O", 0.5031, 0.5103, 0.7644], ["Zr", 0.1344, 0.2373, 0.4235], ["O", 0.7237, 0.0282, 0.9908], ["O", 0.8109, 0.742, 0.7856], ["O", 0.4749, 0.0892, 0.615], ["O", 0.8508, 0.9684, 0.2251], ["O", 0.5138, 0.1036, 0.3722], ["Zr", 0.1243, 0.1372, 0.8328], ["Si", 0.3268, 0.0691, 0.635], ["O", 0.5461, 0.8657, 0.5338], ["O", 0.3311, 0.919, 0.3738], ["Zr", 0.968, 0.5316, 0.069], ["Si", 0.7601, 0.7111, 0.9157], ["O", 0.275, 0.1482, 0.7359], ["O", 0.0498, 0.2389, 0.2631], ["Zr", 0.4422, 0.73, 0.0013], ["Zr", 0.9202, 0.3291, 0.6327], ["O", 0.8748, 0.1805, 0.8943], ["Si", 0.3324, 0.9205, 0.8295], ["O", 0.5707, 0.2933, 0.515], ["O", 0.817, 0.8152, 0.9903], ["Zr", 0.5302, 0.0387, 0.0052], ["Zr", 0.9888, 0.7593, 0.4767], ["O", 0.6126, 0.6998, 0.9382], ["O", 0.5386, 0.2973, 0.2663], ["O", 0.111, 0.3118, 0.891], ["Zr", 0.9712, 0.6327, 0.7821], ["Si", 0.3975, 0.4871, 0.8689], ["O", 0.7837, 0.3547, 0.7812], ["O", 0.0407, 0.0042, 0.7506], ["Si", 0.523, 0.2802, 0.9107], ["O", 0.552, 0.885, 0.1025], ["O", 0.986, 0.9187, 0.5203], ["Zr", 0.906, 0.1096, 0.2839], ["Si", 0.1246, 0.4299, 0.8322], ["O", 0.3145, 0.9403, 0.6839], ["Si", 0.8029, 0.3013, 0.9091], ["Si", 0.4873, 0.5855, 0.6416], ["Si", 0.1137, 0.7482, 0.2052], ["O", 0.1089, 0.0268, 0.2513], ["O", 0.7758, 0.4428, 0.5795], ["O", 0.3919, 0.514, 0.2942], ["O", 0.1768, 0.8357, 0.1185], ["Si", 0.791, 0.6023, 0.2767], ["O", 0.023, 0.3407, 0.4917], ["O", 0.0178, 0.1967, 0.6859], ["Zr", 0.6131, 0.3798, 0.6578], ["O", 0.9448, 0.6437, 0.6032], ["O", 0.4512, 0.1779, 0.9601], ["O", 0.7397, 0.9981, 0.499], ["O", 0.2277, 0.9919, 0.9013], ["Si", 0.8585, 0.0875, 0.9972], ["O", 0.6675, 0.2786, 0.9676], ["O", 0.3756, 0.5899, 0.9487], ["O", 0.8339, 0.5109, 0.187], ["O", 0.9702, 0.9978, 0.9783], ["O", 0.1009, 0.4269, 0.1219], ["O", 0.4176, 0.6993, 0.4012], ["O", 0.0017, 0.105, 0.4428], ["Zr", 0.9146, 0.0516, 0.6182], ["O", 0.6821, 0.562, 0.3671], ["O", 0.5882, 0.0935, 0.1737], ["O", 0.2135, 0.6662, 0.2688], ["O", 0.047, 0.816, 0.3128], ["O", 0.0523, 0.7685, 0.8063], ["O", 0.2352, 0.082, 0.5165]]}, "run_times": ["r²SCAN and HSE06 on the channel's crystal in our DFT code (8 atoms): 279 s on 16 vCPUs (AMD EPYC).", "melt, quench and vibrations of the glass with PET-MAD, 6 runs (105 atoms): 1,181 to 1,304 s each on 4 vCPUs (Intel Xeon).", "r²SCAN relaxation of the glass in our DFT code, 6 runs (105 atoms): 92 to 478 s each on 16 vCPUs (AMD EPYC, Intel Xeon).", "levels of the glass in our DFT code, once with HSE06 and twice with dielectric-dependent PBE0, 6 runs (105 atoms): 206 to 408 s each on 16 vCPUs (AMD EPYC, Intel Xeon).", "melt and quench of the insulator on the channel with PET-MAD, 10 runs (250 atoms): 950 to 1,869 s each on 16 vCPUs (AMD EPYC, Intel Xeon).", "r²SCAN relaxation of the stack in our DFT code, 10 runs (250 atoms): 314 to 780 s each on 16 vCPUs (AMD EPYC, Intel Xeon)."]}